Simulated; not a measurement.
{"formula": "Gd2MgGe2", "space_group": "P4/mbm", "property": "electric field gradients and quadrupole couplings", "method": {"name": "r²SCAN", "program": "dft", "known_error": "In our tests on 74 crystals, none a known magnet or with a U, 83 quadrupole couplings lay typically 10% from the measured ones, but small ones can be far off, and in four salts with nearly degenerate d orbitals Fe's Mössbauer splittings were mostly 1.6 to 3 times too large."}, "notes": ["The gradients are for atoms at rest. Vzz is the tensor's principal value of largest size. A coupling is the size of eQVzz/h, for the isotope's tabulated quadrupole moment Q (Stone, IAEA, INDC(NDS)-0833, 2021).", "Spin–orbit coupling is left out, which can move the gradients at and beside Gd. In our tests it moved some heavy elements' by next to nothing, and Bi's in Bi₂Se₃ by over half.", "The gradient at Gd is less sure than the known error says: in our tests on three metals, Gd's was 0.4 to 1.6 times the measured one.", "The remaining notes are on the crystal's structure and ground state.", "r²SCAN can choose the wrong magnetic order in a metal."], "caution": "Some of these results are doubtful; see the notes after them.", "values": {"sites": {"Gd": {"Vzz_1e21_V_per_m2": -6.18, "asymmetry": 0.95, "isotope": "155Gd", "quadrupole_coupling_size_MHz": 190, "highest_NQR_line_MHz": 108}, "Mg": {"Vzz_1e21_V_per_m2": -0.26, "asymmetry": 0.12, "Vzz_axis": "along c", "isotope": "25Mg", "quadrupole_coupling_size_MHz": 1.25, "highest_NQR_line_MHz": 0.374}, "Ge": {"Vzz_1e21_V_per_m2": 9.67, "asymmetry": 0.96, "isotope": "73Ge", "quadrupole_coupling_size_MHz": 45.8, "highest_NQR_line_MHz": 7.03}}}, "structure": {"cell": {"a": 7.302, "c": 4.304}, "sites": [["Gd", "4g", 0.1773, 0.6773, 0], ["Mg", "2b", 0, 0, 0.5], ["Ge", "4h", 0.3777, 0.8777, 0.5]], "relaxed_in": "r²SCAN", "starting_structure": "a measured one from the Crystallography Open Database"}, "ground_state": {"method": "r²SCAN", "program": "dft", "energy_above_hull_meV_per_atom": 0, "magnetic_order": "antiferromagnetic"}, "notes_on_the_results": {"notes": ["At Gd and Ge, a coarser mesh of k-points may change the gradient by up to a quarter, or by 0.04 × 10²¹ V/m² where it is small.", "The gradients are those of the magnetic state, whose order, uneven filling of the orbitals or slight distortion can give a site a gradient or an asymmetry that the structure's symmetry forbids. Where it makes a site's atoms differ, the largest is given. Vzz runs from −6.18 to −5.81 at Gd. An NQR line leaves out the hyperfine field of that order, which would split it.", "Where the asymmetry is near 1, Vzz's sign and axis say little."]}, "run_times": {"this_property": ["r²SCAN single point with electric field gradients, 2 runs (20 atoms, spin-polarised): 48 s (192 k-points) and 87 s (400 k-points) on 16 vCPUs (AMD EPYC)."]}}